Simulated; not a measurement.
{"property": "XPS core-level shifts at a defect", "host": "wurtzite GaN", "formula": "GaN", "space_group": "P6_3mc", "defect": "P on a site of N next to an interstitial F", "symbol": "P_N–F_i(+3)", "charge": 3, "series": ["Core-level shifts of P in wurtzite GaN", "Core-level shifts of F in wurtzite GaN", "Core-level shifts of the host's atoms around a guest on a site of N next to an interstitial F in wurtzite GaN"], "method": "Every value is calculated by DFT, and not measured, in the plane-wave PAW program VASP 6.6.1. The cell has 156 sites, on a lattice from r²SCAN in our DFT code, with one mean-value k-point, a cutoff of 410 eV, a finer grid for the density than usual and the PAW files F, Ga_d_GW, N and P_GW. The start is the lowest state of this charge in an earlier search of many sites, shapes and spins, in r²SCAN and HSE06. Its relaxation is in the meta-GGA r²SCAN, as a closed shell. That state's bonds, charges and core levels are used to choose at most three atoms, within 5.5 Å of the defect. On that structure, r²SCAN, the screened hybrid HSE06 and the GGA PBEsol give each one's binding energy as the difference of two total energies (ΔSCF), without and with a whole core hole. Its electron leaves the cell, the valence electrons relax, and the atoms and the other core electrons are held. The hole has no spin, and there is no spin–orbit coupling. Such an energy holds a constant of the PAW file, so only its shift is given, from a reference in the same supercell. Our own code aligns each cell with the perfect one by its far atoms' core levels, and takes out the potential of a charged defect's images, as Kumagai and Oba's point charges (Phys. Rev. B 89, 195205) in the crystal's calculated static permittivity. Bader charges are from critic2, with the smooth valence density summed in the whole density's basins, so they can differ from all-electron ones. The warm-ups start from neutral atoms' density, which in a charged cell draws a harmless warning from VASP's mixer (BRMIX).", "definitions": "A positive shift is to a higher binding energy. It's that between two peaks of one sample, with one Fermi level, in the limit of few defects. A defect that moves the Fermi level also moves all the peaks together, which isn't counted. A charged defect's own potential is counted, with no screening by free carriers or by a nearby defect of the other sign. The initial-state part is from the Kohn–Sham core level in the ground state, and the screening part is the rest, which is negative where the electrons screen the hole better than at the reference. The final state is the one that an SCF with a closed shell reached, and there are no satellites, widths or intensities. Few atoms lie beside a dilute defect, so a shift doesn't show that its peak could be seen. A small v is a vacancy.", "lab_check": "This method missed its lab check, whose mark was a mean miss of 25%. On 36 shifts of a host's atom with one or two known bonds changed, r²SCAN's mean miss was 0.63 eV, or 56% of the measured shifts' mean size (59% in HSE06 and 52% in PBEsol). Of the 34 that were measured at 0.3 eV or more, it gave 33 the right sign and 1 almost no shift, but it gave the smaller shift of Si–H in silicon the wrong sign. All are lines of O, C, Si, Ge or As, so no metal's line was checked, and none was measured at a lone defect in a bulk crystal. They are of the same bond at a surface, at an interface or in a film, where its strain, screening and charge differ. Our shift was too large in 13 of the 14 where our defect was charged (mostly O–H), and too small in 15 of the 22 where it was neutral. On 6 shifts between two forms of a guest, mostly in heavily doped or implanted samples, r²SCAN's mean miss was 2.55 eV (89%), with every sign right. Most of that miss is from two shifts in SiO₂ between forms of opposite charge, which it made about 2.5 times too large.", "known_error": "In our tests in r²SCAN, a cell about twice as large moved 35 shifts at 16 charged defects by a mean 0.02 eV (1.5% of their mean size) and at most 0.08, and 12 shifts at 6 neutral ones by a mean 0.04 eV (6%) and at most 0.15, at a deep defect in silicon. A cutoff of 600 eV with harder PAW files for the light elements moved 20 shifts by a mean 0.01 eV (0.7%). Like atoms' core levels in the perfect cells differ by up to 0.04 eV, and mostly by under 0.01, so a shift of under 0.1 eV means little. Searching 61 defects again, with three times the random moves, found a lower state at 7 of their 183 stable charges (4%).", "notes": ["In our tests on a few gas molecules, the frozen core of this PAW file for P made P 2p shifts about 8% larger than all-electron ΔSCF's in PySCF."], "lines": [{"line": "P 2p", "atom": "P1", "which": "the defect's own P", "neighbours_in_r²SCAN": "2 N at 1.71 to 1.79 Å and 3 Ga at 2.15 to 2.59 Å", "Bader_charge_in_r²SCAN_e": 1.01, "against": "the line of P_Ga(+2) in the same crystal", "shift_eV": {"r²SCAN": -2.68, "HSE06": -2.7, "PBEsol": -2.43}, "agreement_between_methods": "The three methods agree on the sign. They span 0.27 eV, or 10% of their mean size.", "parts_in_r²SCAN_eV": {"initial_state": -2.36, "screening": -0.32}, "alignment_and_images_included_in_r²SCAN_eV": 0.38, "reference_sites_in_r²SCAN": [{"neighbours": "4 N at 1.69 to 1.70 Å", "Bader_charge_e": 3.33}]}, {"line": "F 1s", "atom": "F2", "which": "the defect's own F", "neighbours_in_r²SCAN": "3 Ga at 1.93 to 2.21 Å and 1 P at 2.44 Å", "Bader_charge_in_r²SCAN_e": -0.82, "against": "the line of F_N(+2) in the same crystal", "shift_eV": {"r²SCAN": -0.57, "HSE06": -0.59, "PBEsol": -0.47}, "agreement_between_methods": "The three methods agree on the sign. They span 0.12 eV, or 22% of their mean size.", "parts_in_r²SCAN_eV": {"initial_state": -0.69, "screening": 0.12}, "alignment_and_images_included_in_r²SCAN_eV": 0.39, "reference_sites_in_r²SCAN": [{"neighbours": "4 Ga at 2.19 to 2.28 Å", "Bader_charge_e": -0.83}]}, {"line": "Ga 2p", "atom": "Ga6", "which": "the Ga whose bonds the defect changes most, or one of several such, which is on or near a site of its own, 2.2 Å from the nearest part of the defect", "neighbours_in_r²SCAN": "2 N at 1.83 to 1.85 Å and 1 P at 2.15 Å", "Bader_charge_in_r²SCAN_e": 1.27, "against": "the line of Ga in the perfect crystal", "shift_eV": {"r²SCAN": 1.7, "HSE06": 1.77, "PBEsol": 1.62}, "agreement_between_methods": "The three methods agree on the sign. They span 0.15 eV, or 9% of their mean size.", "parts_in_r²SCAN_eV": {"initial_state": 2.1, "screening": -0.4}, "alignment_and_images_included_in_r²SCAN_eV": 1.03, "reference_sites_in_r²SCAN": [{"neighbours": "4 N at 1.95 Å", "Bader_charge_e": 1.61}]}], "structure_in_r²SCAN": {"shape": "One P lies between the sites, with 2 N at 1.71 to 1.79 Å and 3 Ga at 2.15 to 2.59 Å. One F lies 0.75 Å from a 4-fold site of N, with 3 Ga at 1.93 to 2.21 Å and 1 P at 2.44 Å. Those two atoms are 2.44 Å apart. Of the host's other atoms, these have drawn apart: Ga–N from 1.95 to 2.83 Å and Ga–N from 1.95 to 2.87 Å.", "largest_force_eV_per_Å": 0.03, "triplet_above_the_closed_shell_at_this_structure_and_k_point_eV": 2.45, "nearest_and_most_shifted_atoms": {"columns": "atom, x, y and z (Å from the defect's middle), Bader charge (e), and initial-state shift (eV; F 1s, Ga 2p, N 1s and P 2p) from its own site in the perfect crystal, or for one of the defect's own atoms from its reference", "rows": ["P1 -1.211 0.039 -0.133 +1.01 -2.36", "F2 1.211 -0.039 0.133 -0.82 -0.69", "N3 -2.890 -0.101 0.147 -1.81 +1.51", "N4 -1.104 0.928 -1.682 -1.73 +2.22", "Ga5 2.405 1.169 1.054 +1.66 +1.49", "Ga6 -0.955 1.570 1.356 +1.27 +2.10", "Ga7 0.617 0.035 -1.969 +1.64 +2.00", "Ga8 0.419 -1.923 0.963 +1.63 +1.65", "Ga9 -2.951 -0.020 -1.865 +1.61 +1.64", "N10 3.811 0.124 0.336 -1.59 +0.86", "Ga11 -2.778 -1.903 0.988 +1.63 +1.10", "N12 2.064 -2.659 0.322 -1.59 +1.00", "N13 2.144 1.056 -2.295 -1.59 +1.19", "N14 -1.171 -2.793 0.330 -1.58 +0.94", "Ga15 3.731 0.115 -1.613 +1.64 +0.88", "N16 2.100 2.900 0.338 -1.60 +1.21", "Ga17 -1.100 1.013 -4.550 +1.55 +1.84"]}, "references": {"F_N(+2)": "One F lies on a 4-fold site of N, with 4 Ga at 2.19 to 2.28 Å.", "P_Ga(+2)": "One P lies on a 4-fold site of Ga, with 4 N at 1.69 to 1.70 Å."}, "primitive_cell_Å": ["3.1839 0.0000 0.0000", "-1.5920 2.7574 0.0000", "0.0000 0.0000 5.1846"], "supercell_matrix": [[3, -1, 1], [-2, -3, 2], [1, -2, -2]], "nearest_image_Å": 12.6}, "run_times": ["r²SCAN relaxation in VASP, with core levels and a triplet's single point, 3 runs (156 to 157 atoms): 953 to 2,196 s each on 16 vCPUs (AMD EPYC).", "r²SCAN relaxation of the perfect cell in VASP, with core levels (156 atoms): 701 s on 16 vCPUs (AMD EPYC).", "r²SCAN single point in VASP, and its Bader charges in critic2, 4 runs (156 to 157 atoms): 605 to 791 s each on 16 vCPUs (AMD EPYC).", "r²SCAN single points without a core hole and with each, in VASP, from a semilocal warm-up, 5 runs (156 to 157 atoms): 570 to 1,788 s each on 16 vCPUs (AMD EPYC, Intel Xeon).", "HSE06 single point without a core hole, in VASP, from a semilocal warm-up, 4 runs (156 to 157 atoms): 2,186 to 3,532 s each on 16 vCPUs (AMD EPYC, Intel Xeon).", "HSE06 single point with a core hole, in VASP, from a semilocal warm-up, 7 runs (156 to 157 atoms): 1,786 to 3,754 s each on 16 vCPUs (AMD EPYC, Intel Xeon).", "PBEsol single points without a core hole and with each, in VASP, from a semilocal warm-up, 5 runs (156 to 157 atoms): 486 to 1,186 s each on 16 vCPUs (AMD EPYC).", "PBEsol single point without a core hole, in VASP, from a semilocal warm-up (156 atoms): 181 s on 16 vCPUs (Intel Xeon)."]}